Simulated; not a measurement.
{"formula": "CaPu(PO4)2", "space_group": "C2/m", "property": "Bader charges", "method": {"name": "r²SCAN+U (U = 1 eV on Pu), with Bader's analysis of the density", "program": "our DFT code", "known_error": "In our tests on over 100 crystals, our DFT code's and VASP's mean charges of an element differed by 0.01 e in the median, and by about 0.3 e at most, in perchlorates, where our DFT code's match a calculation with all the electrons."}, "notes": ["Sites are numbered by element in the order of the structure's list, and are given only where an element's atoms differ by 0.05 e or more.", "A Bader charge is not an oxidation state: in a salt it's usually smaller, and in an alloy it also counts how the atoms share the space.", "Our own script averages the atoms' charges, and gives any maximum of the density on a bond between two like atoms of a non-metal or metalloid to those atoms.", "The values leave out spin–orbit coupling.", "The remaining notes are on the crystal's structure and ground state.", "r²SCAN+U can choose the wrong magnetic order, or give one to a crystal that really has none."], "caution": "The crystal's structure or ground state is in some doubt; see the notes after the results.", "values": {"mean_charges_e": {"Ca": 1.7, "Pu": 2.66, "P": 3.87, "O": -1.51}, "charges_of_unlike_sites_e": {"O1": -1.49, "O2": -1.56, "O3": -1.5}, "mean_basin_volumes_Å3": {"Ca": 12.4, "Pu": 16.4, "P": 2.8, "O": 15.8}}, "structure": {"cell": {"a": 7.939, "b": 5.339, "c": 7.631, "beta": 89.77}, "sites": [["Ca", "2a", 0, 0, 0], ["Pu", "2c", 0, 0, 0.5], ["P", "4i", 0.3752, 0, 0.7487], ["O", "4i", 0.2699, 0, 0.5773], ["O", "4i", 0.2797, 0, 0.9178], ["O", "8j", 0.0135, 0.2602, 0.2634]], "relaxed_in": "r²SCAN+U (U = 1 eV on Pu)", "starting_structure": "a calculated one from the Open Quantum Materials Database"}, "ground_state": {"method": "r²SCAN+U", "program": "our DFT code", "energy_above_hull_meV_per_atom": 68, "magnetic_order": "ferromagnetic", "kind_of_order_is_decided_in_this_method": false}, "notes_on_the_results": {"notes": ["The remaining notes are on the crystal's structure and ground state.", "The crystal lies 68 meV per atom above another structure of this formula, one from Alexandria in space group I-4m2.", "The ground state's moments on plutonium are the spins alone, without the orbital moments that spin–orbit coupling brings. The real moments on plutonium, and their order, may be quite different, or they may vanish.", "The magnetic order is undecided, since the lowest states are too close to rank with confidence.", "The gap depends on the order: in r²SCAN+U and on the same k-points, another state, with opposed spins and no net moment, has a gap that is 0.05 eV wider."]}, "run_times": {"this_property": ["Our DFT code, r²SCAN+U single point with Bader charges (12 atoms, 256 k-points, spin-polarised): 20 s on 16 vCPUs (AMD EPYC)."]}}